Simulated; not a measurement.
{"formula": "SrAg10Ga2", "space_group": "Fmmm", "property": "plasma frequency and Fermi velocity", "method": {"name": "r²SCAN", "program": "The DFT code and BoltzTraP2 26.3.1", "known_error": "In our tests on 28 metals, its plasma frequencies missed the measured ones by 13% in the median and were mostly too high, most of all in the magnets Fe and FeSn, at 1.7 and 2.6 times the measured."}, "notes": ["BoltzTraP2 interpolated the bands from 2835 irreducible k-points. The sums over the Fermi surface are at 300 K, without spin–orbit coupling. The plasma frequency is Drude's, unscreened. All electrons are taken to have one mean free path λ, which isn't calculated. Correlations that make electrons heavier are left out."], "structure": {"cell": {"a": 5.372, "b": 13.314, "c": 13.692}, "sites": [["Sr", "4a", 0, 0, 0], ["Ag", "8e", 0.25, 0.25, 0], ["Ag", "16m", 0, 0.1089, 0.3861], ["Ag", "16m", 0, 0.1755, 0.177], ["Ga", "8d", 0.25, 0, 0.25]], "relaxed_in": "r²SCAN", "starting_structure": "a calculated one from the Alexandria database"}, "values": {"plasma_frequency_eV": 5.29, "rms_fermi_velocity_1e5_m_per_s": 8.52, "resistivity_times_mean_free_path_1e-16_ohm_m2": 15.7, "lowest_plasma_frequency_eV": 4.82, "highest_plasma_frequency_eV": 5.55, "resistivity_times_mean_free_path_along_best_axis_1e-16_ohm_m2": 14.2, "resistivity_times_mean_free_path_along_worst_axis_1e-16_ohm_m2": 18.8}, "ground_state": {"method": "r²SCAN", "program": "dft", "energy_above_hull_meV_per_atom": 44, "magnetic_order": "none"}, "notes_on_the_results": {"notes": ["The plasma frequency is 5.55 eV along a, 5.46 along b and 4.82 along c, with a root mean square of 5.29. On their own k-mesh, these sums have 0.28 states per eV and atom at the Fermi level.", "The resistivity times λ is 14.2 × 10⁻¹⁶ Ω m² along a, 14.8 along b and 18.8 along c, with a harmonic mean of 15.7."]}, "run_times": {"this_property": ["r²SCAN single point with band energies, 13 runs (13 atoms, 192 k-points): from 11 s (bands at 69 k-points) to 60 s (bands at 709 k-points) on 16 vCPUs, summing to 6.1 min.", "BoltzTraP2, band interpolation and Boltzmann transport, 5 runs (13 atoms, 6 bands): from 10 s (69 irreducible k-points) to 88 s (2,835 irreducible k-points) on 4 vCPUs (AMD EPYC), summing to 2.3 min.", "Together these used 1.8 vCPU-hours."]}}